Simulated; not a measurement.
{"formula": "Na7US6", "space_group": "R3", "property": "refractive index and optical absorption", "method": {"name": "r²SCAN by independent particles, moved to HSE06's gap, without excitons, local fields, phonons or spin–orbit coupling", "program": "dft", "known_error": "We have no test on magnets, and in our tests on 54 other crystals with direct gaps over 1.2 eV, it missed the refractive index measured below the gap by 3% on average."}, "notes": ["In a magnet one shift for all transitions is crude, and those within an ion's own shell, which colour many such crystals, are missing. With uranium, spin–orbit coupling could lower the edge by anything from almost nothing to about 1.2 eV, and no value from this spectrum is corrected for that. If p, d or f levels of uranium form a band edge, spin–orbit coupling mixes them, which can brighten a weak or forbidden transition, though not one that parity forbids, and can shrink the spread between polarisations. r²SCAN misplaces the f levels of uranium, so the transitions from or to them are unreliable.", "Spin–orbit coupling, which is left out, splits a partly filled f shell, and may change the gap and this spectrum markedly.", "The onsets share the error of HSE06's gap. We have no test on such magnets, and in our tests on four magnetic dioxides of actinides HSE06 missed the measured gap by 0.3 eV on average.", "The remaining notes are on the crystal's structure and ground state.", "A partly filled 5f shell has several states in r²SCAN, and a calculation can end in one that is up to 0.1 eV per atom above the lowest, with another gap and another ranking of the magnetic orders.", "The ground state's moments on uranium are the spins alone, without the orbital moments that spin–orbit coupling brings. The real moments on uranium, and their order, may be quite different, or they may vanish.", "r²SCAN puts the filled 5f levels of uranium too high and the empty ones too low, so the real gap may be much wider than r²SCAN's.", "With spin–orbit coupling a gap in r²SCAN is usually too narrow, so it needn't be nearer the real one than the gap without.", "r²SCAN can choose the wrong magnetic order, or give one to a crystal that really has none."], "values": {"refractive_index_at_long_wavelengths": 2.0, "electronic_permittivity": 3.99, "refractive_index_at_589_nm": 2.1, "refractive_index_at_589_nm_by_polarisation": {"across c": 2.11, "along c": 2.08}, "birefringence_at_long_wavelengths": 0.029, "birefringence_at_589_nm": 0.034, "abbe_number": null, "onset_of_direct_absorption_at_1_per_μm_eV": 3.12, "onset_above_band_gap_eV": 0.41, "onset_of_direct_absorption_at_10_per_μm_eV": 3.34, "direct_absorption_at_589_nm_per_μm": 0, "efficiency_of_an_ideal_solar_cell_0.5_μm_thick_by_direct_absorption_percent": 3.1}, "structure": {"cell": {"a": 7.842, "c": 18.93}, "sites": [["Na", "3a", 0, 0, 0], ["Na", "9b", 0.0098, 0.3879, 0.4502], ["Na", "9b", 0.0163, 0.7361, 0.5697], ["U", "3a", 0, 0, 0.3423], ["S", "9b", 0.055, 0.6711, 0.0861], ["S", "9b", 0.0647, 0.3621, 0.9324]], "relaxed_in": "r²SCAN", "starting_structure": "a calculated one from the Alexandria database"}, "ground_state": {"method": "r²SCAN", "program": "dft", "energy_above_hull_meV_per_atom": 51, "magnetic_order": "antiferromagnetic"}, "notes_on_the_results": {"notes": ["Every transition is moved up by 1.23 eV, which makes the least direct gap 2.71 eV, as in HSE06. That is also its band gap.", "The transition across r²SCAN's least direct gap is forbidden or nearly so: its Kane energy 2|p|²/m is under 0.01 eV. No transition at that point up to 3.0 eV higher has a mean Kane energy of 1 eV.", "Direct absorption that is under 1 per μm, but can still matter in a thick piece, begins at the least direct gap of 2.71 eV.", "Some polarisation reaches 1 per μm at 3.11 eV, and at 3.27 eV all of them do, a spread of 0.17 eV. By axis, it is first reached at 3.27 eV across c and 3.11 eV along c.", "Up to 10 eV, the mean ε₂, smoothed by 0.1 eV, has peaks of 3.0 at 3.7 eV, 2.4 at 4.2 eV, 5.4 at 6.4 eV and 5.0 at 9.3 eV.", "The mean index rises by 0.0996 from 656 to 486 nm, for an Abbe number of 11.1, which doesn't count, since the crystal absorbs at or near those wavelengths.", "Sunlight (AM1.5G) offers 3.9 mA/cm² above the band gap of 2.71 eV, of which a film 500 nm thick on a mirror, with no reflection at its front, absorbs 1.4. With only the radiative loss of a perfect absorber with that gap, a film's efficiency would be 3.1%.", "The remaining notes are on the crystal's structure and ground state.", "The spins lie 7.8 Å or more apart and hardly couple, so they would be paramagnetic at all but the lowest temperatures."]}, "run_times": {"this_property": ["HSE06 single point with band energies (28 atoms, 16 k-points, bands at 3 k-points, spin-polarised): 12 min on 16 vCPUs (Intel Xeon).", "HSE06 single point with band energies (28 atoms, 16 k-points, bands at 3 k-points, spin-polarised): 4.9 min on 32 vCPUs (Intel Xeon).", "PBEsol+U single point, 2 runs (28 atoms, 4 k-points, spin-polarised): 18 to 21 s each on 4 vCPUs (Intel Xeon).", "PBEsol+U search for the lowest filling of the orbitals (28 atoms, 4 k-points, spin-polarised, light settings): 24 s on 4 vCPUs (Intel Xeon).", "r²SCAN single point with independent-particle optics, 2 runs (28 atoms, 64 k-points, spin-polarised): 86 s (1 k-point for the optics, 65 empty bands) and 74 min (147 empty bands, k·p interpolation between the k-points) on 16 vCPUs (Intel Xeon).", "Together these used 26 vCPU-hours."]}}